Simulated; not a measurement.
{"formula": "Ba3EuRu2O9", "space_group": "P6_3/mmc", "property": "phonon spectrum", "method": {"name": "harmonic phonons by finite displacements in r²SCAN", "program": "Our DFT code for the forces and phonopy 4.13 for the interpolation, with our own scripts for the force constants and sums", "known_error": "In our tests of r²SCAN, 11 of 136 crystals with a measured structure had an imaginary mode, and in 7 crystals whose lowest mode was at 20i to 73i cm⁻¹, VASP's lay within 9 cm⁻¹ of it."}, "notes": ["The force constants are from frozen waves at 4 distinct wavevectors, on a superlattice that is at least 11 Å across.", "The k-mesh stands for a supercell 41 Å across, and not the 48 or more that we aim at in a metal, to keep within our limits on one calculation's memory and time. The softest waves were calculated again with more k-points.", "Its magnetic state has less symmetry than its space group, as has any distortion that comes with it, which can split modes, and where it makes two kinds of one named point, the softer is listed.", "The electrons are smeared by 0.15 eV, which weakens any anomaly that comes from the Fermi surface.", "The zone's boundary is listed only where a wave doubles the cell.", "The forces are those of its calculated ferrimagnetic order at 0 K.", "The k-points can move a metal's low modes far: in our tests a denser mesh raised one by half in one metal, and made a large imaginary one real in another.", "The dispersion's lines are in the reciprocal axes of the conventional cell, and run from Γ up to the wave that doubles the primitive cell. A point with * is interpolated, which is least sure for the lowest branches, and can make a real mode imaginary. The moments make some equivalent directions unlike. Each line is only one of those, and its indices don't say which.", "A negative frequency is an imaginary one.", "The remaining notes are on the crystal's structure and ground state.", "r²SCAN puts Eu's filled 4f levels too high, which narrows the gap of a compound of divalent Eu or closes it, and its volume can be 5% too small. It also binds trivalent Eu too weakly, by about 0.6 eV for each Eu atom beyond its usual error, in our test against measurement.", "Without a U, r²SCAN can turn an insulating oxide or halide with moments into a metal.", "r²SCAN can give a metal moments that are too large, or that the real one lacks, and can choose the wrong order."], "caution": "Some of these results are doubtful; see the notes after them.", "values": {"has_imaginary_modes": null, "most_imaginary_frequency_cm-1": null, "most_imaginary_at": null, "highest_frequency_cm-1": null, "optical_frequencies_at_gamma_cm-1": null, "frequencies_at_zone_boundary_cm-1": null, "dispersion_cm-1": null, "density_of_states": null, "mean_frequency_cm-1": null, "zero_point_energy_meV_per_atom": null, "vibrational_entropy_J_per_K_mol_atoms": null, "isochoric_heat_capacity_J_per_K_mol_atoms": null}, "structure": {"cell": {"a": 5.938, "c": 14.748}, "sites": [["Ba", "2b", 0, 0, 0.25], ["Ba", "4f", "1/3", "2/3", 0.1025], ["Eu", "2a", 0, 0, 0], ["Ru", "4f", "1/3", "2/3", 0.6619], ["O", "6h", 0.5125, 0.025, 0.25], ["O", "12k", 0.1774, 0.3548, 0.5918]], "relaxed_in": "r²SCAN", "starting_structure": "a calculated one from the Materials Project"}, "ground_state": {"method": "r²SCAN", "program": "our DFT code", "energy_above_hull_meV_per_atom": 0, "magnetic_order": "ferrimagnetic", "kind_of_order_is_decided_in_this_method": false}, "notes_on_the_results": {"notes": ["There are imaginary modes at 1 of the 4 wavevectors that were calculated. The lowest calculated mode is 37i cm⁻¹ at Γ. It has 100% of its kinetic energy on O, and moves the atoms mostly perpendicular to c. O moves furthest. So in r²SCAN the crystal would distort at 0 K, but that functional can invent such a mode in a magnetic metal. In our test it gave a stable ferromagnet (hcp Co) a mode of about 250i cm⁻¹ in two codes, where PBEsol has a real one at 266 cm⁻¹. Only one calculated wavevector has an imaginary mode, and a large one, as in that test. So it may well be invented, and no number here counts as a value.", "The sums over the modes don't count as values, since they need every mode to be real. With every imaginary mode taken as a real one of the same size, the sums over the zone give a mean frequency of 280 cm⁻¹, a zero-point energy of 52.1 meV per atom, and at 298 K an entropy of 26.7 and a heat capacity of 20.7 J/(K·mol of atoms). The lowest gap in the spectrum runs from 218 to 228 cm⁻¹.", "It's calculated as a metal, without LO–TO splitting, so if the real crystal has a gap, the top of each band of modes may be too low.", "The remaining notes are on the crystal's structure and ground state.", "Its Eu has a moment of about 6 μB, which marks it as trivalent, or nearly so. The real trivalent ion has no moment in its ground state, since its orbital moment, which is left out here, cancels its spin. r²SCAN also puts its one empty majority-spin 4f level at or just above the Fermi level, which closes any real gap or makes it far too narrow.", "The magnetic order is undecided, since the lowest states are too close to rank with confidence.", "The Ru ions lie on a symmetry axis and, by a rough count from the net moment, may have their d level partly filled, and no run started from a Jahn–Teller distortion that alternates from ion to ion. So r²SCAN could have missed a gap that needs such a distortion, or an order of the orbitals or charges.", "In its magnetic order, a distortion shifts atoms by up to 0.06 Å, which is averaged out in the structure that is given.", "The ground state leaves out spin–orbit coupling, which is strong on Ru, and can change or remove the moments, and with them the order and any gap."]}, "run_times": {"this_property": ["Our DFT code, r²SCAN single point, 230 runs (spin-polarised): from 83 s (30 atoms, 192 k-points) to 12 min (60 atoms, 96 k-points) on 16 vCPUs, summing to 23 h.", "Our DFT code, r²SCAN single point, 24 runs (60 atoms, 200 k-points, spin-polarised): 5.6 to 8.8 min each on 32 vCPUs (AMD EPYC), summing to 2.9 h.", "phonopy, phonon spectrum and thermal properties from given force constants (30 atoms): 2 s on 4 vCPUs (AMD EPYC).", "phonopy, phonon density of states from given force constants (30 atoms): 2 s on 4 vCPUs (AMD EPYC).", "phonopy, phonon dispersion from given force constants (30 atoms): 2 s on 4 vCPUs (AMD EPYC).", "Together these used 454 vCPU-hours."]}}